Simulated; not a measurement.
{"series": "Ti adatoms at steps of Pd", "what_changes": "the step", "about": "These values are gathered from the members' own records, and the series may have further members that aren't given here. A pair of members is compared in the methods that have both. The methods disagree on it if two put it in opposite orders, each by more than any stated margin, and it's otherwise too close to tell if one is within that margin. Signs are counted likewise. A percentage is null where the mean size is within the margin. Agreement between methods doesn't show that they're right.", "quantities": [{"quantity": "barrier for hopping along the step's foot, in eV", "methods_and_checks": ["Plane-wave PAW in the DFT code. Sites and paths were searched on a learned potential that was corrected to each member's first method, and were converged in every semilocal one, while any hybrid's values are single points. The steps lie only four to six rows apart, and wider terraces weren't tried. That, the slab's thinness and its k-mesh can each move a small value by a large part of itself. A barrier for hopping is the highest saddle on the lowest route that was found from the adatom's lowest site to a copy of it, less that site's energy. Against 5 measured barriers along steps, r²SCAN+rVV10's median error is 35% (0.27 eV), and against 10 measured Ehrlich–Schwoebel barriers it is 0.15 eV (120% of their mean size), with 0.68 eV the worst. PBEsol's are 39% and 136%, and RPBE's 30% and 98%. Always guessing the median measured value would err by 18% and 0.05 eV (44%), so both miss our marks. It was noticed afterwards that one measured descent probably counts from a trap at the step's brink. Counted so, r²SCAN+rVV10's median error falls to 0.10 eV (85%), which still misses. Real steps have kinks, at which descent can be easier."], "members": [{"member": "a B step (with a triangular microfacet) of Pd(111)", "note": "Its own record lists a doubt, and the adatom is only metastable on the surface.", "PBEsol": 0.241, "r²SCAN+rVV10": 0.301, "RPBE": 0.21}, {"member": "a close-packed step of Pd(100)", "note": "Its own record lists a doubt, and the adatom is only metastable on the surface.", "PBEsol": 0.815, "r²SCAN+rVV10": 0.81, "RPBE": 0.747}, {"member": "an A step (with a square microfacet) of Pd(111)", "note": "Its own record lists a doubt, and the adatom is only metastable on the surface.", "PBEsol": 0.671, "r²SCAN+rVV10": 0.652, "RPBE": 0.629}], "agreement": {"margin": 0.02, "all methods": {"on_each_member's_sign": {"agree": 3, "disagree": 0}, "on_each_pair's_order": {"agree": 3, "disagree": 0}}, "r²SCAN+rVV10 against PBEsol": {"on_each_member's_sign": {"agree": 3, "disagree": 0}, "on_each_pair's_order": {"agree": 3, "disagree": 0}, "mean_difference": 0.012, "mean_absolute_difference_as_percent_of_the_mean_size": 4.9, "mean_absolute_difference_in_changes_between_members_as_percent_of_their_mean_size": 13.8}, "RPBE against PBEsol": {"on_each_member's_sign": {"agree": 3, "disagree": 0}, "on_each_pair's_order": {"agree": 3, "disagree": 0}, "mean_difference": -0.047, "mean_absolute_difference_as_percent_of_the_mean_size": 8.2, "mean_absolute_difference_in_changes_between_members_as_percent_of_their_mean_size": 6.4}}}, {"quantity": "Ehrlich–Schwoebel barrier, by a hop, in eV", "methods_and_checks": ["Plane-wave PAW in the DFT code. Sites and paths were searched on a learned potential that was corrected to each member's first method, and were converged in every semilocal one, while any hybrid's values are single points. The steps lie only four to six rows apart, and wider terraces weren't tried. That, the slab's thinness and its k-mesh can each move a small value by a large part of itself. An Ehrlich–Schwoebel barrier is the descent's saddle less that of the terrace's hop. Against 5 measured barriers along steps, r²SCAN+rVV10's median error is 35% (0.27 eV), and against 10 measured Ehrlich–Schwoebel barriers it is 0.15 eV (120% of their mean size), with 0.68 eV the worst. PBEsol's are 39% and 136%, and RPBE's 30% and 98%. Always guessing the median measured value would err by 18% and 0.05 eV (44%), so both miss our marks. It was noticed afterwards that one measured descent probably counts from a trap at the step's brink. Counted so, r²SCAN+rVV10's median error falls to 0.10 eV (85%), which still misses. Real steps have kinks, at which descent can be easier."], "members": [{"member": "a B step (with a triangular microfacet) of Pd(111)", "note": "Its own record lists a doubt, and the adatom is only metastable on the surface.", "PBEsol": 1.021, "r²SCAN+rVV10": 1.102, "RPBE": 1.01}, {"member": "a close-packed step of Pd(100)", "note": "Its own record lists a doubt, and the adatom is only metastable on the surface.", "PBEsol": 0.649, "r²SCAN+rVV10": 0.747, "RPBE": 0.634}, {"member": "an A step (with a square microfacet) of Pd(111)", "note": "Its own record lists a doubt, and the adatom is only metastable on the surface.", "PBEsol": 1.063, "r²SCAN+rVV10": 1.18, "RPBE": 1.089}], "agreement": {"margin": 0.02, "all methods": {"on_each_member's_sign": {"agree": 3, "disagree": 0}, "on_each_pair's_order": {"agree": 3, "disagree": 0}}, "r²SCAN+rVV10 against PBEsol": {"on_each_member's_sign": {"agree": 3, "disagree": 0}, "on_each_pair's_order": {"agree": 3, "disagree": 0}, "mean_difference": 0.0987, "mean_absolute_difference_as_percent_of_the_mean_size": 10.8, "mean_absolute_difference_in_changes_between_members_as_percent_of_their_mean_size": 8.7}, "RPBE against PBEsol": {"on_each_member's_sign": {"agree": 3, "disagree": 0}, "on_each_pair's_order": {"agree": 3, "disagree": 0}, "mean_difference": 0.0, "mean_absolute_difference_as_percent_of_the_mean_size": 1.9, "mean_absolute_difference_in_changes_between_members_as_percent_of_their_mean_size": 9.9}}}, {"quantity": "Ehrlich–Schwoebel barrier, by exchange, in eV", "methods_and_checks": ["Plane-wave PAW in the DFT code. Sites and paths were searched on a learned potential that was corrected to each member's first method, and were converged in every semilocal one, while any hybrid's values are single points. The steps lie only four to six rows apart, and wider terraces weren't tried. That, the slab's thinness and its k-mesh can each move a small value by a large part of itself. An Ehrlich–Schwoebel barrier is the descent's saddle less that of the terrace's hop. Against 5 measured barriers along steps, r²SCAN+rVV10's median error is 35% (0.27 eV), and against 10 measured Ehrlich–Schwoebel barriers it is 0.15 eV (120% of their mean size), with 0.68 eV the worst. PBEsol's are 39% and 136%, and RPBE's 30% and 98%. Always guessing the median measured value would err by 18% and 0.05 eV (44%), so both miss our marks. It was noticed afterwards that one measured descent probably counts from a trap at the step's brink. Counted so, r²SCAN+rVV10's median error falls to 0.10 eV (85%), which still misses. Real steps have kinks, at which descent can be easier."], "members": [{"member": "a B step (with a triangular microfacet) of Pd(111)", "note": "Its own record lists a doubt, and the adatom is only metastable on the surface.", "PBEsol": 0.003, "r²SCAN+rVV10": 0.037, "RPBE": 0.006}, {"member": "a close-packed step of Pd(100)", "note": "Its own record lists a doubt, and the adatom is only metastable on the surface.", "PBEsol": -1.002, "r²SCAN+rVV10": -1.083, "RPBE": -1.133}, {"member": "an A step (with a square microfacet) of Pd(111)", "note": "Its own record lists a doubt, and the adatom is only metastable on the surface.", "PBEsol": 0.135, "r²SCAN+rVV10": 0.178, "RPBE": 0.13}], "agreement": {"margin": 0.02, "all methods": {"on_each_member's_sign": {"agree": 2, "disagree": 0, "too_close_to_tell": 1}, "on_each_pair's_order": {"agree": 3, "disagree": 0}}, "r²SCAN+rVV10 against PBEsol": {"on_each_member's_sign": {"agree": 2, "disagree": 0, "too_close_to_tell": 1}, "on_each_pair's_order": {"agree": 3, "disagree": 0}, "mean_difference": -0.00133, "mean_absolute_difference_as_percent_of_the_mean_size": 13.9, "mean_absolute_difference_in_changes_between_members_as_percent_of_their_mean_size": 10.9}, "RPBE against PBEsol": {"on_each_member's_sign": {"agree": 2, "disagree": 0, "too_close_to_tell": 1}, "on_each_pair's_order": {"agree": 3, "disagree": 0}, "mean_difference": -0.0443, "mean_absolute_difference_as_percent_of_the_mean_size": 12.2, "mean_absolute_difference_in_changes_between_members_as_percent_of_their_mean_size": 11.8}}}, {"quantity": "energy at the step's foot, from the terrace, in eV", "methods_and_checks": ["Plane-wave PAW in the DFT code. Sites and paths were searched on a learned potential that was corrected to each member's first method, and were converged in every semilocal one, while any hybrid's values are single points. The steps lie only four to six rows apart, and wider terraces weren't tried. That, the slab's thinness and its k-mesh can each move a small value by a large part of itself. It is negative where the step's foot binds the adatom more strongly than the terrace does. It wasn't checked against measurements."], "members": [{"member": "a B step (with a triangular microfacet) of Pd(111)", "note": "Its own record lists a doubt, and the adatom is only metastable on the surface.", "PBEsol": -0.98, "RPBE": -0.926}, {"member": "a close-packed step of Pd(100)", "note": "Its own record lists a doubt, and the adatom is only metastable on the surface.", "PBEsol": -0.473, "r²SCAN+rVV10": -0.423, "RPBE": -0.375}, {"member": "an A step (with a square microfacet) of Pd(111)", "note": "Its own record lists a doubt, and the adatom is only metastable on the surface.", "PBEsol": -1.121, "r²SCAN+rVV10": -1.157, "RPBE": -1.041}]}, {"quantity": "adsorption energy at the step's foot, in eV", "methods_and_checks": ["Plane-wave PAW in the DFT code. Sites and paths were searched on a learned potential that was corrected to each member's first method, and were converged in every semilocal one, while any hybrid's values are single points. The steps lie only four to six rows apart, and wider terraces weren't tried. That, the slab's thinness and its k-mesh can each move a small value by a large part of itself. An adsorption energy is from the clean slab and the free atom, and is negative where the atom binds. Against 26 measured adsorption energies of metal atoms, nearly all on metals, r²SCAN+rVV10's median error is 26% (0.53 eV; always guessing the measured median gives 15%), and it binds too strongly in 21. That misses our mark of 10%."], "members": [{"member": "a B step (with a triangular microfacet) of Pd(111)", "note": "Its own record lists a doubt, and the adatom is only metastable on the surface.", "PBEsol": -7.81, "r²SCAN+rVV10": -6.821, "RPBE": -6.483}, {"member": "a close-packed step of Pd(100)", "note": "Its own record lists a doubt, and the adatom is only metastable on the surface.", "PBEsol": -8.006, "r²SCAN+rVV10": -7.001, "RPBE": -6.665}, {"member": "an A step (with a square microfacet) of Pd(111)", "note": "Its own record lists a doubt, and the adatom is only metastable on the surface.", "PBEsol": -7.967, "r²SCAN+rVV10": -6.946, "RPBE": -6.634}], "agreement": {"margin": 0.02, "all methods": {"on_each_member's_sign": {"agree": 3, "disagree": 0}, "on_each_pair's_order": {"agree": 3, "disagree": 0}}, "r²SCAN+rVV10 against PBEsol": {"on_each_member's_sign": {"agree": 3, "disagree": 0}, "on_each_pair's_order": {"agree": 3, "disagree": 0}, "mean_difference": 1.0, "mean_absolute_difference_as_percent_of_the_mean_size": 12.7, "mean_absolute_difference_in_changes_between_members_as_percent_of_their_mean_size": 16.3}, "RPBE against PBEsol": {"on_each_member's_sign": {"agree": 3, "disagree": 0}, "on_each_pair's_order": {"agree": 3, "disagree": 0}, "mean_difference": 1.33, "mean_absolute_difference_as_percent_of_the_mean_size": 16.8, "mean_absolute_difference_in_changes_between_members_as_percent_of_their_mean_size": 7.1}}}]}